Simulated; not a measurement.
{"formula": "MnPt4", "space_group": "I4/m", "property": "plasma frequency and Fermi velocity", "method": {"name": "r²SCAN", "program": "The DFT code and BoltzTraP2 26.3.1", "known_error": "In our tests on 28 metals, its plasma frequencies missed the measured ones by 13% in the median and were mostly too high, most of all in the magnets Fe and FeSn, at 1.7 and 2.6 times the measured."}, "notes": ["BoltzTraP2 interpolated the bands from 8141 irreducible k-points. The sums over the Fermi surface are at 300 K, without spin–orbit coupling, averaged over magnetic domains. The plasma frequency is Drude's, unscreened. All electrons are taken to have one mean free path λ, which isn't calculated. Correlations that make electrons heavier are left out.", "These are the figures of the magnetic order that is given, and can change much with that order.", "The remaining notes are on the crystal's structure and ground state.", "r²SCAN can give a metal moments that are too large, or that the real one lacks, and can choose the wrong order."], "values": {"plasma_frequency_eV": 2.85, "rms_fermi_velocity_1e5_m_per_s": 2.01, "resistivity_times_mean_free_path_1e-16_ohm_m2": 15.5, "lowest_plasma_frequency_eV": 2.73, "highest_plasma_frequency_eV": 2.91, "resistivity_times_mean_free_path_along_best_axis_1e-16_ohm_m2": 14.7, "resistivity_times_mean_free_path_along_worst_axis_1e-16_ohm_m2": 16.0}, "structure": {"cell": {"a": 6.203, "c": 3.928}, "sites": [["Mn", "2a", 0, 0, 0], ["Pt", "8h", 0.1995, 0.3953, 0]], "relaxed_in": "r²SCAN", "starting_structure": "a calculated one from the Alexandria database"}, "ground_state": {"method": "r²SCAN", "program": "dft", "energy_above_hull_meV_per_atom": 68, "magnetic_order": "antiferromagnetic"}, "notes_on_the_results": {"notes": ["The plasma frequency is 2.91 eV in the ab plane and 2.73 along c, with a root mean square of 2.85. On their own k-mesh, these sums have 1.17 states per eV and atom at the Fermi level.", "The resistivity times λ is 16.0 × 10⁻¹⁶ Ω m² in the ab plane and 14.7 along c, with a harmonic mean of 15.5."]}, "run_times": {"this_property": ["r²SCAN single point with band energies, 30 runs (10 atoms, 648 k-points, spin-polarised): from 28 s (bands at 163 k-points) to 55 s (bands at 509 k-points) on 16 vCPUs (AMD EPYC), summing to 18 min.", "BoltzTraP2, band interpolation and Boltzmann transport, 4 runs (10 atoms, 16 bands): from 6 s (163 irreducible k-points) to 49 s (2,783 irreducible k-points) on 4 vCPUs (AMD EPYC), summing to 72 s.", "BoltzTraP2, band interpolation and Boltzmann transport (10 atoms, 16 bands, 8,141 irreducible k-points): 3.4 min on 32 vCPUs (AMD EPYC).", "Together these used 6.8 vCPU-hours."]}}